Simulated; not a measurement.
{"formula": "C13H14O6", "space_group": "P-1", "property": "effective masses", "method": {"name": "r²SCAN+rVV10 without spin–orbit coupling or phonons, as the bare bands' conductivity masses, averaged over each edge's carriers at 300 K", "program": "The DFT code and BoltzTraP2 26.3.1"}, "notes": ["A carrier's mass is the harmonic mean over directions.", "The distance to the next band is the least at one k-point, among the states within 0.1 eV of the edge.", "A density-of-states mass gives the effective density of states at 300 K, and can lie under the conductivity mass where a band isn't parabolic.", "Values are capped at 50 mₑ. A heavier mass is only rough, and the interpolation's noise can make it far too light.", "Coordinates of k are in the reciprocal axes of the conventional cell.", "The remaining notes are on the crystal's structure and ground state.", "In a crystal of molecules, the gap in r²SCAN+rVV10 was typically 35 to 45% narrower than by G₀W₀ in our tests."], "values": {"electron_mass_mₑ": 4.0, "electron_masses_by_direction_mₑ": {"at 4° from a": 1.7, "at 4° from the normal to the ac plane": 7.0, "normal to the ab plane": "over 50"}, "electron_density_of_states_mass_mₑ": 7.3, "effective_density_of_conduction_states_at_300_K_per_cm3": 4.9e+20, "conduction_bottom_at": "zone-boundary point k = (0, 0, 0.5)", "distance_to_the_next_conduction_band_eV": 0.04, "hole_mass_mₑ": 9.0, "hole_masses_by_direction_mₑ": {"along a": 3.2, "at 2° from the normal to the ab plane": 46, "normal to the ac plane": "over 50"}, "hole_density_of_states_mass_mₑ": 7.8, "effective_density_of_valence_states_at_300_K_per_cm3": 5.4e+20, "valence_top_at": "zone-boundary point k = (0.5, 0, 0)", "distance_to_the_next_valence_band_eV": 0.02}, "structure": {"cell": {"a": 4.568, "b": 9.524, "c": 13.992, "alpha": 87.2, "beta": 86.18, "gamma": 79.38}, "sites": [["C", "2i", 0.0416, 0.0199, 0.1655], ["C", "2i", 0.0508, 0.3348, 0.9264], ["C", "2i", 0.0665, 0.6776, 0.4755], ["C", "2i", 0.0781, 0.902, 0.1077], ["C", "2i", 0.0821, 0.207, 0.8679], ["C", "2i", 0.1591, 0.8211, 0.4619], ["C", "2i", 0.1544, 0.9708, 0.7535], ["C", "2i", 0.2209, 0.1325, 0.1381], ["C", "2i", 0.2773, 0.1979, 0.7868], ["C", "2i", 0.2929, 0.4451, 0.2647], ["C", "2i", 0.3153, 0.0796, 0.7298], ["C", "2i", 0.3582, 0.3461, 0.1823], ["C", "2i", 0.4682, 0.9364, 0.3548], ["H", "2i", 0.0296, 0.0933, 0.5509], ["H", "2i", 0.0422, 0.348, 0.5869], ["H", "2i", 0.0913, 0.3197, 0.4623], ["H", "2i", 0.0544, 0.4881, 0.2734], ["H", "2i", 0.1665, 0.5672, 0.9672], ["H", "2i", 0.1825, 0.8797, 0.7083], ["H", "2i", 0.2329, 0.8958, 0.0453], ["H", "2i", 0.2579, 0.5929, 0.4881], ["H", "2i", 0.2699, 0.8487, 0.5233], ["H", "2i", 0.3011, 0.3999, 0.1137], ["H", "2i", 0.3658, 0.3892, 0.3313], ["H", "2i", 0.4117, 0.5339, 0.2509], ["H", "2i", 0.4024, 0.2825, 0.7694], ["H", "2i", 0.4077, 0.7051, 0.8246], ["O", "2i", 0.1526, 0.6587, 0.0026], ["O", "2i", 0.1784, 0.2363, 0.2014], ["O", "2i", 0.2029, 0.4282, 0.9072], ["O", "2i", 0.3699, 0.815, 0.3791], ["O", "2i", 0.3885, 0.1302, 0.0672], ["O", "2i", 0.389, 0.0471, 0.3964]], "relaxed_in": "r²SCAN+rVV10", "starting_structure": "a measured one from the Crystallography Open Database"}, "ground_state": {"method": "r²SCAN+rVV10", "program": "dft", "energy_above_hull_meV_per_atom": 177, "magnetic_order": "none"}, "notes_on_the_results": {"notes": ["The conduction band comes within 0.02 eV of its bottom at the zone-boundary point k = (0.5, 0.5, 0) too.", "Electrons, whose edge lies at the zone-boundary point k = (0, 0, 0.5): 1.66 mₑ at 4° from a, 6.95 at 4° from the normal to the ac plane and 140 normal to the ab plane, with a harmonic mean of 3.98. Their band comes within 0.02 eV of that edge at the zone-boundary point k = (0.5, 0.5, 0), where the gap counts as direct. Their density-of-states mass, with all bands and valleys, is 7.27 mₑ. At the edge's own wavevector, the next band lies 0.07 eV higher. Among the states within 0.1 eV of the edge, that vertical distance falls to about 0.04 eV.", "The valence band comes within 0.02 eV of its top at the zone-boundary point k = (0.5, 0.5, 0) too.", "Holes, whose edge lies at the zone-boundary point k = (0.5, 0, 0): 3.24 mₑ along a, 45.8 at 2° from the normal to the ab plane and 670 normal to the ac plane, with a harmonic mean of 9.03. Their band comes within 0.02 eV of that edge at the zone-boundary point k = (0.5, 0.5, 0), where the gap counts as direct. Their density-of-states mass, with all bands and valleys, is 7.77 mₑ. At the edge's own wavevector, the next band lies 0.05 eV lower. Among the states within 0.1 eV of the edge, that vertical distance falls to about 0.02 eV.", "The remaining notes are on the crystal's structure and ground state.", "Its volume ends 6% smaller than in the measured structure from which it began. The calculation leaves out thermal and zero-point expansion."], "on_the_method": {"known_error": "We have no test on crystals of molecules or on bands as narrow as its electrons' and holes', whose masses depend strongly on the functional, and whose real carriers often hop as small polarons."}}, "run_times": {"this_property": ["r²SCAN+rVV10 single point with band energies, 6 runs (66 atoms, 16 k-points): from 9 s (bands at 50 k-points) to 2.0 min (bands at 320 k-points) on 16 vCPUs, summing to 5.8 min.", "BoltzTraP2, band interpolation and Boltzmann transport (66 atoms, 10 bands, 578 irreducible k-points): 6 s on 4 vCPUs (AMD EPYC).", "Together these used 94 vCPU-minutes."]}}